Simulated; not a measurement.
{"formula": "Rb3NaRu2O8", "space_group": "P-3m1", "property": "orbital make-up of the electronic states", "method": {"name": "r²SCAN, with Löwdin's projections of the states", "program": "our DFT code", "known_error": "In our tests on 61 crystals, our DFT code and VASP agreed within 0.05 eV on a centre and 1 point on a share nine times in ten, but another choice of orbitals often changes a share by 10 to 60% of itself, and typically moves a centre by 0.1 eV, or by 0.3 for an early metal's d and 0.7 for a metal's p."}, "notes": ["Our DFT code projects the states on free atoms' orbitals, made orthogonal by Löwdin's method, and our own script averages over energy, so counts and shares are approximate.", "A shell's centre is the mean energy of the middle 80% of its filled states, over all its element's atoms, and its marks are the means around their 10% and 90% points. Its count includes its share of the bonds, so a formally empty shell has one too.", "What a shell has below the lowest energy that is counted, as in the 2s bands of N, O and F, is left out, so its count can be short.", "Energies are from the valence-band top, and states are counted down to −12 eV, or −17 for Rb 4p. A shell may have gaps between its marks, so its centre is a mean and needn't be a level. Weight in a distant band can pull a mark far out, and the centre too.", "The shares of the highest filled and the lowest empty state are means over any states that are degenerate with them. Those within 0.3 eV can differ, since a flatter band nearby can outweigh that state.", "The rest of the states lies in shells that aren't named, such as most elements' outer s, or in no orbital, as between the atoms. Most metals' empty p shells aren't projected on, so their neighbours' counts and shares take in part of that weight.", "These states are calculated without spin–orbit coupling, which would split Rb 4p.", "The remaining notes are on the crystal's structure and ground state.", "r²SCAN can choose the wrong magnetic order, or give one to a crystal that really has none."], "caution": "The crystal's structure or ground state is in some doubt; see the notes after the results.", "values": {"filled_shells": {"Rb 4p": {"electrons_per_atom": 6.0, "centre_eV": -10.4, "lower_mark_eV": -10.5, "upper_mark_eV": -10.2}, "Ru 4d": {"electrons_per_atom": 5.5, "centre_eV": -5.75, "lower_mark_eV": -6.6, "upper_mark_eV": -1.3}, "O 2p": {"electrons_per_atom": 4.8, "centre_eV": -3.74, "lower_mark_eV": -6.3, "upper_mark_eV": -1.7}}, "shares_within_0.3_eV_of_the_valence_band_top_percent": {"O 2p": 58, "Ru 4d": 38, "the rest": 4}, "shares_within_0.3_eV_of_the_conduction_band_bottom_percent": {"Ru 4d": 48, "O 2p": 47, "the rest": 5}, "shares_of_the_highest_filled_state_percent": {"O 2p": 59, "Ru 4d": 37, "the rest": 3}, "shares_of_the_lowest_empty_state_percent": {"Ru 4d": 49, "O 2p": 45, "the rest": 6}}, "structure": {"cell": {"a": 6.053, "c": 7.913}, "sites": [["Rb", "1a", 0, 0, 0], ["Rb", "2d", "1/3", "2/3", 0.3469], ["Na", "1b", 0, 0, 0.5], ["Ru", "2d", "1/3", "2/3", 0.7821], ["O", "2d", "1/3", "2/3", 1.0025], ["O", "6i", 0.1771, 0.8229, 0.6935]], "relaxed_in": "r²SCAN", "starting_structure": "a calculated one from the Materials Project"}, "ground_state": {"method": "r²SCAN", "program": "our DFT code", "energy_above_hull_meV_per_atom": 1, "magnetic_order": "antiferromagnetic"}, "notes_on_the_results": {"notes": ["The highest energy at which Rb 4p holds most of the states is −10.25 eV, and the next band begins 3.55 eV above that.", "The remaining notes are on the crystal's structure and ground state.", "Without a U, the gap in r²SCAN of a compound with moments on an open d shell can be several times too narrow.", "The ground state leaves out spin–orbit coupling, which is strong on Ru, and can change or remove the moments, and with them the order and any gap."]}, "run_times": {"this_property": ["Our DFT code, r²SCAN single point with density of states (28 atoms, 48 k-points, 378-point k-mesh for the density of states, spin-polarised): 1.9 min on 16 vCPUs (AMD EPYC)."]}}